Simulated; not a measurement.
{"step": "HCHO* → HCO* + H*", "face": "Ir(111)", "about": "Part of a network of reactions for the thermal atomic layer deposition of Ir on itself. The slab was cut from the crystal at rev-vdW-DF2's lattice (a = 3.859 Å), and is 11.1 Å thick, with its lowest 67% of atoms held. In rev-vdW-DF2's tests of this slab with Cl, CO and an adatom, a finer k-mesh than the energies' moved an energy of adsorption by up to 0.02 eV (1.0%), a wider cell (where the site was the same) by 0.05 eV (2.3%), and more held layers by 0.06 eV (2.9%), where the percentages are of those energies' mean size.", "method": "Plane-wave PAW DFT in our DFT code. rev-vdW-DF2 made the structures and vibrations, from starts that learned potentials proposed, and r²SCAN+rVV10, optB88-vdW and RPBE are single points on those structures. optB88-vdW is close kin to rev-vdW-DF2, so their agreement shows little, and RPBE has no dispersion, so it binds large fragments too weakly. A star marks what is adsorbed. Each fragment is alone in its cell on a clean face, where a film that grows is crowded and rough. Energies are electronic, with no zero-point energy unless they say so. The slab is Ir96, with its lowest 64 atoms held, in a cell of 1.03 nm² by 27.5 Å, with a dipole correction. Its k-mesh is 2×2 shifted for structures and 3×3 shifted for energies, which are extrapolated from a Gaussian smearing of 0.2 eV. Each energy had a search for lower electronic states. rev-vdW-DF2's also tested for a magnet, and the other methods have spin only where it found one. Wavenumbers are with the slab held still, so by the reduced mass the stretch of a bond to one of its atoms is too low, by up to about half where that atom is much the lighter. Reactants and products are each at their lowest found, and apart, from runs that aren't among those timed here. Free molecules and solids were relaxed in rev-vdW-DF2 too, in cells and meshes of their own, and each method has one cutoff for them and the slab. Atoms count as bonded within 1.22 times the sum of their covalent radii plus 0.1 Å, and hollows of different stacking aren't told apart.", "search": "The learned potential PET-MAD began 18 scans and 40 guesses with the bonds half made, and refined the lowest, which it also tried at 24 other places. DFT tried 2 of the lowest paths, and a lower one may exist. Moves between sites and conformers are taken to be faster than the step. One calculator jumped between all these structures, which is the likely cause of any warning on its trajectory's energy.", "known_errors": ["Against 15 barriers of small molecules on Ru, Rh, Ir and NiAl, derived from measurements (three are those of functionals that match molecular beams, one of them RPBE), the mean absolute error was 0.41 eV (46% of the mean size) in rev-vdW-DF2, 0.50 (55%) in r²SCAN+rVV10, 0.35 (39%) in optB88-vdW and 0.16 (18%) in RPBE. On average rev-vdW-DF2 put the 7 from the gas 0.56 eV (77%) too low, the 5 splittings on the surface 0.29 eV (31%) too low and the 3 recombinations 0.28 eV (22%) too high. In rev-vdW-DF2, 29 differences between them of over 0.2 eV (0.87 on average) were 58% off, and 86% had the right sign. So rev-vdW-DF2 missed our pass mark (0.2 eV and 25%, with differences under 50% off and 85% right in sign). RPBE met it. Trends between faces are barely tested. No measured case had a halogen, a precursor or a large ligand, or was on Mo or a silicide.", "A random 162 steps were searched again on PET-MAD alone, about three times as hard and from another seed. In rev-vdW-DF2 its top was over 0.1 eV lower (about 14% of a typical barrier) in 24, and that much higher in 11. Only 10 of the lower ones were converged saddles that lead to the products, and those were at most 0.5 eV lower.", "As a test of the program alone, VASP made r²SCAN+rVV10 single points on the same structures for 1099 steps of smaller fragments without spin. Its barriers differed from our DFT code's by a mean 0.004 eV (0.6% of their mean size), and by at most 0.03."], "outcome": "The top is a saddle that was converged on DFT's forces, with a negative curvature along its mode. DFT relaxations from its two sides gave the structures before and after it. Those could stop at 0.05 eV/Å, so either may be a shelf and no true minimum. The saddle's mode hardly changes the reacting C–H distance, so it's mainly another motion, such as a turn, a slide or an approach to the slab.", "top_above_the_reactants_eV": {"rev-vdW-DF2": 0.18, "r²SCAN+rVV10": 0.21, "optB88-vdW": 0.2, "RPBE": 0.14, "range": "0.07 eV, 38% of their mean size (0.03 eV without RPBE)"}, "top_above_the_free_molecule_eV": {"rev-vdW-DF2": -0.89, "r²SCAN+rVV10": -1.12, "optB88-vdW": -0.83, "RPBE": -0.12, "range": "1.00 eV, 135% of their mean size (0.29 eV without RPBE)", "signs": "agree"}, "reaction_energy_eV": {"rev-vdW-DF2": -0.62, "r²SCAN+rVV10": -0.71, "optB88-vdW": -0.61, "RPBE": -0.69, "range": "0.10 eV, 15% of their mean size (0.10 eV without RPBE)", "signs": "agree"}, "rates": {"about": "By transition-state theory, at kT/h over the highest in free energy of the top and the two sides, with no tunnelling, diffusion or count of equivalent paths. Where two fragments meet, a constant is per site, and is to be multiplied by both coverages. The adsorbate's atoms vibrate harmonically on a rigid slab, with imaginary modes and those under 50 cm⁻¹ raised to that, which understates the entropy of what is loosely bound.", "°C": [200, 300, 400], "forward": {"rev-vdW-DF2_zero_point_change_to_the_top_eV": -0.08, "rev-vdW-DF2_prefactor_over_the_top_at_300_°C_per_s": "6.3e+12", "log10_rate_constant_per_s": {"rev-vdW-DF2": [11.6, 11.8, 12.0], "r²SCAN+rVV10": [11.3, 11.6, 11.8], "optB88-vdW": [11.4, 11.7, 11.9], "RPBE": [12.0, 12.2, 12.3], "range": [0.7, 0.6, 0.5], "range_without_RPBE": [0.3, 0.2, 0.2]}}, "backward": {"rev-vdW-DF2_zero_point_change_to_the_top_eV": 0.05, "rev-vdW-DF2_prefactor_over_the_top_at_300_°C_per_s": "2.2e+12", "log10_rate_constant_per_s": {"rev-vdW-DF2": [3.2, 4.8, 5.9], "r²SCAN+rVV10": [2.0, 3.8, 5.1], "optB88-vdW": [3.2, 4.8, 5.9], "RPBE": [3.0, 4.6, 5.7], "range": [1.2, 1.0, 0.8], "range_without_RPBE": [1.2, 1.0, 0.8]}}, "from_the_gas": {"about": "Of an ideal gas that is trapped at every collision, and then either leaves or takes this step, on 15 sites a nm².", "collisions_per_site_and_s_at_10_Pa": [15000.0, 13000.0, 12000.0], "log10_chance_per_collision": {"rev-vdW-DF2": [0.0, 0.0, 0.0], "r²SCAN+rVV10": [0.0, 0.0, 0.0], "optB88-vdW": [0.0, 0.0, 0.0], "RPBE": [-3.6, -3.7, -3.8], "range": [3.6, 3.7, 3.8], "range_without_RPBE": [0.0, 0.0, 0.0]}}}, "in_rev-vdW-DF2": {"apart": {"HCHO*": "C to 1 Ir; O to 2 Ir", "HCO*": "C to 1 Ir; O to 1 Ir", "H*": "H to 1 Ir"}, "along_the_path": {"before": {"eV_against_the_top_on_the_structures_mesh": -0.08, "parting_C1–H3_Å": 1.1, "bonded": "C to 1 Ir; O to 1 Ir"}, "top": {"eV_against_the_top_on_the_structures_mesh": 0.0, "parting_C1–H3_Å": 1.15, "bonded": "C to 1 Ir; O to 1 Ir"}, "after": {"eV_against_the_top_on_the_structures_mesh": -0.6, "parting_C1–H3_Å": 2.47, "bonded": "C to 2 Ir; H to 1 Ir; O to 1 Ir"}}, "at_the_top": {"bonds_to_the_slab_Å": {"C1–Ir(s)": [2.13], "O4–Ir(s)": [2.01]}, "own_bonds_Å": {"C1–H2": 1.11, "C1–H3": 1.15, "C1–O4": 1.36}, "bader_charge_e": -0.39, "bader_charges_e": {"C1": 0.45, "H2": 0.07, "H3": 0.01, "O4": -0.92}, "work_function_eV": {"clean": 5.75, "with_it": 5.56}, "d_band_centre_of_the_bonded_atoms_when_clean_eV": -2.13, "largest_move_of_a_slab_atom_Å": 0.11, "wavenumbers_cm-1": "167i 195 244 419 449 547 967 1088 1131 1330 2327 2914", "structure_Å": "C1 0.00 0.00 1.97; H2 0.63 -0.39 2.79; H3 -1.03 -0.52 2.03; O4 -0.17 1.35 2.00; Ir(s) 0.87 -0.57 0.11; Ir(s) -0.48 1.83 0.07"}}, "notes": ["No barrier was sought between the gas and its adsorbed state."], "run_times": ["a search for a fragment's poses with the learned potential PET-MAD (100 atoms): 155 s on 16 vCPUs (AMD EPYC).", "a search for a step's saddles with the learned potential PET-MAD (100 atoms): 637 s on 16 vCPUs (AMD EPYC).", "rev-vdW-DF2 search for a saddle and its ends in our DFT code, with the learned potential PET-MAD choosing the steps (100 atoms): 1,037 s on 16 vCPUs (AMD EPYC).", "rev-vdW-DF2 relaxation of a slab in our DFT code (96 atoms): 58 s on 16 vCPUs (AMD EPYC).", "rev-vdW-DF2 single point on a slab in our DFT code, with a search for lower electronic states, 3 runs (96 to 100 atoms): 30 to 459 s each on 16 vCPUs (AMD EPYC).", "r²SCAN+rVV10 single point on a slab in our DFT code, with a search for lower electronic states, 2 runs (96 to 100 atoms): 206 to 270 s each on 16 vCPUs (AMD EPYC).", "optB88-vdW single point on a slab in our DFT code, with a search for lower electronic states, 2 runs (96 to 100 atoms): 52 to 58 s each on 16 vCPUs (AMD EPYC).", "RPBE single point on a slab in our DFT code, with a search for lower electronic states, 2 runs (96 to 100 atoms): 39 to 63 s each on 16 vCPUs (AMD EPYC).", "rev-vdW-DF2 force constants of an adsorbate by finite differences in our DFT code (100 atoms): 483 s on 16 vCPUs (AMD EPYC)."]}